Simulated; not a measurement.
{"formula": "Hf5VN6", "space_group": "C2/m", "property": "magnetic moments under pressure", "method": {"name": "r²SCAN, from cells of slightly less and more volume with the shape and atoms relaxed, at 0 K", "program": "dft", "known_error": "In our tests of r²SCAN on three strongly magnetic metals, the net moment's fall with pressure was within 12% of the measured one in two of them, but three times too small in YFe₂, and in 29 crystals whose d ln m/d ln V was 1 or more, another meta-GGA found no magnetic order in half, and typically differed by a factor of two in the rest."}, "notes": ["The values leave out spin–orbit coupling.", "The remaining notes are on the crystal's structure and ground state.", "r²SCAN can give a metal moments that are too large, or that the real one lacks, and can choose the wrong order."], "structure": {"cell": {"a": 5.498, "b": 9.536, "c": 5.49, "beta": 109.44}, "sites": [["Hf", "2a", 0, 0, 0], ["Hf", "4g", 0, 0.3386, 0], ["Hf", "4h", 0, 0.1654, 0.5], ["V", "2d", 0, 0.5, 0.5], ["N", "4i", 0.2504, 0, 0.7459], ["N", "8j", 0.2505, 0.1664, 0.2497]], "relaxed_in": "r²SCAN", "starting_structure": "a calculated one from the Alexandria database"}, "values": {"log_moment_slope_with_log_volume": 1.1, "hydrostatic_bulk_modulus_GPa": 267}, "ground_state": {"method": "r²SCAN", "program": "dft", "energy_above_hull_meV_per_atom": 35, "magnetic_order": "antiferromagnetic"}, "notes_on_the_results": {"notes": ["With 2% less and more volume (steps of 0.02 in ln V), and the shape and atoms relaxed, in the same magnetic order, the pressure changes by +5.56 and −5.11 GPa, which is a bulk modulus of 267 GPa. Each 1% of volume changes a by 0.34%, b by 0.33% and c by 0.34%, and the angles too.", "The integral of the spin density's size, which is 0.22 μB per atom, changes by −2.28% when squeezed and by +2.13% when stretched, so d ln m/d ln V is 1.10."]}, "run_times": {"this_property": ["r²SCAN relaxation in a fixed cell, 7 runs (48 atoms, 180 k-points, spin-polarised): from 6.0 min (2 steps) to 12 min (5 steps) on 16 vCPUs (Intel Xeon), summing to 64 min."]}}